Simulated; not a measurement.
{"formula": "C17H19ClN2O3", "space_group": "C2", "property": "Bader charges", "method": {"name": "r²SCAN+rVV10, with Bader's analysis of the density", "program": "our DFT code", "known_error": "In our tests on over 100 crystals, our DFT code's and VASP's mean charges of an element differed by 0.01 e in the median, and by about 0.3 e at most, in perchlorates, where our DFT code's match a calculation with all the electrons."}, "notes": ["Sites are numbered by element in the order of the structure's list, and are given only where an element's atoms differ by 0.05 e or more.", "A Bader charge is not an oxidation state: in a salt it's usually smaller, and in an alloy it also counts how the atoms share the space.", "Our own script averages the atoms' charges, and gives any maximum of the density on a bond between two like atoms of a non-metal or metalloid to those atoms.", "The remaining notes are on the crystal's structure and ground state.", "In a crystal of molecules, the gap in r²SCAN+rVV10 was typically 35 to 45% narrower than by G₀W₀ in our tests."], "values": {"mean_charges_e": {"C": 0.25, "H": 0.15, "O": -1.2, "N": -1.37, "Cl": -0.78}, "charges_of_unlike_sites_e": {"C1": 1.01, "C2": 0.38, "C3": 0.3, "C4": -0.01, "C5": -0.01, "C6": 0.0, "C7": 0.42, "C8": -0.02, "C9": 0.53, "H1": 0.27, "H2": 0.6, "H3": 0.18, "H4": 0.11, "H5": 0.08, "H6": 0.06, "H7": 0.06, "H8": 0.09, "H9": 0.09, "H10": 0.04, "O1": -1.26, "O2": -1.16}, "mean_basin_volumes_Å3": {"C": 9.8, "H": 5.3, "O": 15.8, "N": 10.7, "Cl": 36.0}}, "structure": {"cell": {"a": 14.925, "b": 9.379, "c": 5.316, "beta": 91.89}, "sites": [["C", "2a", 0, 0, 0], ["C", "4c", 0.0269, 0.7755, 0.9], ["C", "4c", 0.0981, 0.9658, 0.6433], ["C", "4c", 0.1061, 0.112, 0.5997], ["C", "4c", 0.1433, 0.8691, 0.4955], ["C", "4c", 0.1596, 0.16, 0.4109], ["C", "4c", 0.189, 0.5251, 0.0563], ["C", "4c", 0.1981, 0.9174, 0.3064], ["C", "4c", 0.2072, 0.0637, 0.265], ["H", "2a", 0, 0.1156, 0], ["H", "4c", 0.0047, 0.3813, 0.1482], ["H", "4c", 0.0509, 0.6869, 0.7922], ["H", "4c", 0.0712, 0.1896, 0.711], ["H", "4c", 0.1373, 0.7554, 0.5258], ["H", "4c", 0.1496, 0.5901, 0.1809], ["H", "4c", 0.1441, 0.4614, 0.9347], ["H", "4c", 0.1646, 0.2732, 0.3744], ["H", "4c", 0.2329, 0.8401, 0.1943], ["H", "4c", 0.2333, 0.4552, 0.1681], ["O", "2a", 0, 0.3194, 0], ["O", "4c", 0.2402, 0.6217, 0.9104], ["N", "4c", 0.0433, 0.9162, 0.8396], ["Cl", "2b", 0, 0.4903, 0.5]], "relaxed_in": "r²SCAN+rVV10", "starting_structure": "a measured one from the Crystallography Open Database"}, "ground_state": {"method": "r²SCAN+rVV10", "program": "our DFT code", "energy_above_hull_meV_per_atom": 210, "magnetic_order": "none"}, "notes_on_the_results": {"notes": ["The remaining notes are on the crystal's structure and ground state.", "Its volume ends 7% smaller than in the measured structure from which it began. The calculation leaves out thermal and zero-point expansion."]}, "run_times": {"this_property": ["Our DFT code, r²SCAN+rVV10 single point with Bader charges (42 atoms, 96 k-points): 30 s on 16 vCPUs (Intel Xeon)."]}}